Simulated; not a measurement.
{"formula": "La2MgTiO6", "space_group": "P2_1/c", "property": "spin–orbit splittings at the band edges", "method": {"name": "r²SCAN with spin–orbit coupling", "program": "dft", "known_error": "In our tests on 11 semiconductors with no atom heavier than tellurium, r²SCAN's split-off energies were typically 5% under the measured ones (in Carrier and Wei, arXiv:cond-mat/0403409), while its gaps are usually too narrow, and its spin splittings have had only one test against measurement (Sakano et al., arXiv:1205.3005)."}, "notes": ["The bands, and so the gap, were made self-consistent with spin–orbit coupling, with no atom moved.", "The crystal has an inversion, which with time reversal keeps every level twofold, so no band's spins are split.", "The remaining notes are on the crystal's structure and ground state.", "In a wide-gap oxide of Ti, V, Nb, Ta, Mo or W, the gap in r²SCAN is typically 0 to 15% below the measured edge of absorption, by our tests."], "caution": "Some of these results are doubtful; see the notes after them.", "structure": {"cell": {"a": 5.558, "b": 5.588, "c": 9.624, "beta": 125.19}, "sites": [["La", "4e", 0.2562, 0.0323, 0.7495], ["Mg", "2a", 0, 0, 0], ["Ti", "2d", 0.5, 0, 0.5], ["O", "4e", 0.1795, 0.0172, 0.257], ["O", "4e", 0.2632, 0.7084, 0.0403], ["O", "4e", 0.3342, 0.221, 0.042]], "relaxed_in": "r²SCAN", "starting_structure": "a measured one from the Crystallography Open Database"}, "values": {"r²SCAN_gap_without_the_coupling_eV": 3.68, "r²SCAN_gap_with_the_coupling_eV": 3.67, "valence_top_at": "Γ", "conduction_bottom_at": "Γ", "valence_spin_splitting_meV": 0, "valence_spin_splitting_coefficient_α_eV_Å": 0, "conduction_spin_splitting_meV": 0, "conduction_spin_splitting_coefficient_α_eV_Å": 0}, "ground_state": {"method": "r²SCAN", "program": "dft", "energy_above_hull_meV_per_atom": 0, "magnetic_order": "none"}, "notes_on_the_results": {"notes": ["Without the coupling, the valence edge at Γ has three levels within 143 meV. With it, the second pair of levels there lies 73 meV lower than the first, and the third 178 meV lower. The closest fit to one threefold level has a split-off energy of 94 meV. That doesn't count as a value, since without the coupling another level lies only 131 meV beyond them, and may be among those pairs.", "Without the coupling, the conduction edge isn't a threefold level that lies clear of the other bands, so it gets no split-off energy."]}, "run_times": {"this_property": ["r²SCAN+SOC single point with band energies (20 atoms, 36 k-points, with a search for the band edges): 5.3 min on 16 vCPUs (Intel Xeon)."]}}